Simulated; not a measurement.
{"series": "Loss of L from AgClL as a neutral molecule, in the gas", "what_changes": "the ligand L", "about": "These values are gathered from the members' own records, and the series may have further members that aren't given here. A pair of members is compared in the methods that have both. The methods disagree on it if two put it in opposite orders, each by more than any stated margin, and it's otherwise too close to tell if one is within that margin. Signs are counted likewise. A percentage is null where the mean size is within the margin. Agreement between methods doesn't show that they're right.", "quantities": [{"quantity": "the reaction's enthalpy at 298 K, in kJ/mol", "methods_and_checks": ["Single points, in Gaussian bases, on PBE0-D3(BJ) structures, with shared vibrational and spin–orbit terms. CCSD(T) is in a triple-zeta basis, with MP2's correction to quadruple zeta. A member may never have been made. The check that follows covers only the members that are marked as within it. On 25 measured binding enthalpies of neutral ligands (mostly CO on transition metals, and amines and ethers on group 13), ωB97M-V is off by a mean of 13 kJ/mol (12%), and misses the marks that were set beforehand."], "members": [{"member": "AgCl(C2H4) (L = C2H4, ethylene)", "ωB97M-V": 102.9, "PBE0-D3(BJ)": 114.1, "r²SCAN-D4": 130.9, "ωB97M(2)": 116.5, "CCSD(T)": 116.1}, {"member": "AgCl(vtms) (L = vtms, vinyltrimethylsilane)", "ωB97M-V": 118.4, "PBE0-D3(BJ)": 129.5, "r²SCAN-D4": 146.4, "ωB97M(2)": 132.7, "CCSD(T)": 133.6}, {"member": "AgCl(C2Me2) (L = C2Me2, 2-butyne)", "ωB97M-V": 107.4, "PBE0-D3(BJ)": 117.4, "r²SCAN-D4": 133.1, "ωB97M(2)": 119.9, "CCSD(T)": 120.0}, {"member": "AgCl(CO) (L = CO, carbonyl)", "ωB97M-V": 93.4, "PBE0-D3(BJ)": 114.4, "r²SCAN-D4": 136.5, "ωB97M(2)": 110.0, "CCSD(T)": 107.5}, {"member": "AgCl(N2) (L = N2, dinitrogen)", "ωB97M-V": 41.1, "PBE0-D3(BJ)": 51.9, "r²SCAN-D4": 67.4, "ωB97M(2)": 52.9, "CCSD(T)": 52.6}, {"member": "AgCl(CNMe) (L = CNMe, methyl isocyanide)", "ωB97M-V": 145.6, "PBE0-D3(BJ)": 163.4, "r²SCAN-D4": 180.2, "ωB97M(2)": 163.7, "CCSD(T)": 163.0}, {"member": "AgCl(PH3) (L = PH3, phosphine)", "ωB97M-V": 120.8, "PBE0-D3(BJ)": 134.6, "r²SCAN-D4": 147.0, "ωB97M(2)": 134.6, "CCSD(T)": 133.3}, {"member": "AgCl(PMe3) (L = PMe3, trimethylphosphine)", "ωB97M-V": 168.8, "PBE0-D3(BJ)": 185.2, "r²SCAN-D4": 198.0, "ωB97M(2)": 184.2, "CCSD(T)": 183.9}, {"member": "AgCl(PEt3) (L = PEt3, triethylphosphine)", "ωB97M-V": 179.3, "PBE0-D3(BJ)": 196.9, "r²SCAN-D4": 208.6, "ωB97M(2)": 195.1, "CCSD(T)": 195.7}, {"member": "AgCl(NH3) (L = NH3, ammine)", "ωB97M-V": 117.6, "PBE0-D3(BJ)": 124.2, "r²SCAN-D4": 133.9, "ωB97M(2)": 129.1, "CCSD(T)": 128.9}, {"member": "AgCl(NMe3) (L = NMe3, trimethylamine)", "ωB97M-V": 123.1, "PBE0-D3(BJ)": 126.9, "r²SCAN-D4": 141.0, "ωB97M(2)": 139.2, "CCSD(T)": 144.3}, {"member": "AgCl(py) (L = py, pyridine)", "ωB97M-V": 123.9, "PBE0-D3(BJ)": 131.2, "r²SCAN-D4": 144.4, "ωB97M(2)": 138.8, "CCSD(T)": 140.3}, {"member": "AgCl(NCMe) (L = NCMe, acetonitrile)", "ωB97M-V": 106.4, "PBE0-D3(BJ)": 115.6, "r²SCAN-D4": 128.5, "ωB97M(2)": 119.0, "CCSD(T)": 118.4}, {"member": "AgCl(OH2) (L = OH2, aqua)", "ωB97M-V": 69.8, "PBE0-D3(BJ)": 71.5, "r²SCAN-D4": 82.6, "ωB97M(2)": 76.4, "CCSD(T)": 75.3}, {"member": "AgCl(thf) (L = thf, tetrahydrofuran)", "ωB97M-V": 89.5, "PBE0-D3(BJ)": 91.0, "r²SCAN-D4": 102.6, "ωB97M(2)": 99.4, "CCSD(T)": 101.6}, {"member": "AgCl(SMe2) (L = SMe2, dimethyl sulfide)", "ωB97M-V": 119.8, "PBE0-D3(BJ)": 131.4, "r²SCAN-D4": 143.5, "ωB97M(2)": 132.9, "CCSD(T)": 132.2}], "agreement": {"margin": 4.0, "all methods": {"on_each_member's_sign": {"agree": 16, "disagree": 0}, "on_each_pair's_order": {"agree": 96, "disagree": 5, "too_close_to_tell": 19}}, "PBE0-D3(BJ) against ωB97M-V": {"on_each_member's_sign": {"agree": 16, "disagree": 0}, "on_each_pair's_order": {"agree": 99, "disagree": 0, "too_close_to_tell": 21}, "mean_difference": 10.7, "mean_absolute_difference_as_percent_of_the_mean_size": 9.4, "mean_absolute_difference_in_changes_between_members_as_percent_of_their_mean_size": 17.8}, "r²SCAN-D4 against ωB97M-V": {"on_each_member's_sign": {"agree": 16, "disagree": 0}, "on_each_pair's_order": {"agree": 97, "disagree": 3, "too_close_to_tell": 20}, "mean_difference": 24.8, "mean_absolute_difference_as_percent_of_the_mean_size": 21.7, "mean_absolute_difference_in_changes_between_members_as_percent_of_their_mean_size": 23.7}, "ωB97M(2) against ωB97M-V": {"on_each_member's_sign": {"agree": 16, "disagree": 0}, "on_each_pair's_order": {"agree": 106, "disagree": 0, "too_close_to_tell": 14}, "mean_difference": 13.5, "mean_absolute_difference_as_percent_of_the_mean_size": 11.9, "mean_absolute_difference_in_changes_between_members_as_percent_of_their_mean_size": 8.5}, "CCSD(T) against ωB97M-V": {"on_each_member's_sign": {"agree": 16, "disagree": 0}, "on_each_pair's_order": {"agree": 106, "disagree": 0, "too_close_to_tell": 14}, "mean_difference": 13.7, "mean_absolute_difference_as_percent_of_the_mean_size": 12.0, "mean_absolute_difference_in_changes_between_members_as_percent_of_their_mean_size": 10.0}}}, {"quantity": "the length of the bond that breaks, in Å", "methods_and_checks": ["Relaxed in PBE0-D3(BJ), in the DFT code. On 33 measured gas-phase bond lengths, PBE0-D3(BJ) is off by a mean of 0.009 Å (0.5%), and passes the marks that were set beforehand."], "members": [{"member": "AgCl(CO) (L = CO, carbonyl)", "PBE0-D3(BJ)": 1.989}, {"member": "AgCl(N2) (L = N2, dinitrogen)", "PBE0-D3(BJ)": 2.097}, {"member": "AgCl(CNMe) (L = CNMe, methyl isocyanide)", "PBE0-D3(BJ)": 2.009}, {"member": "AgCl(PH3) (L = PH3, phosphine)", "PBE0-D3(BJ)": 2.313}, {"member": "AgCl(PMe3) (L = PMe3, trimethylphosphine)", "PBE0-D3(BJ)": 2.322}, {"member": "AgCl(PEt3) (L = PEt3, triethylphosphine)", "PBE0-D3(BJ)": 2.324}, {"member": "AgCl(NH3) (L = NH3, ammine)", "PBE0-D3(BJ)": 2.158}, {"member": "AgCl(NMe3) (L = NMe3, trimethylamine)", "PBE0-D3(BJ)": 2.185}, {"member": "AgCl(py) (L = py, pyridine)", "PBE0-D3(BJ)": 2.133}, {"member": "AgCl(NCMe) (L = NCMe, acetonitrile)", "PBE0-D3(BJ)": 2.071}, {"member": "AgCl(OH2) (L = OH2, aqua)", "PBE0-D3(BJ)": 2.218}, {"member": "AgCl(thf) (L = thf, tetrahydrofuran)", "PBE0-D3(BJ)": 2.173}, {"member": "AgCl(SMe2) (L = SMe2, dimethyl sulfide)", "PBE0-D3(BJ)": 2.365}]}]}